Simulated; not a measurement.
{"series": "The size of Au on a site of Ti in metals", "what_changes": "the host", "about": "These values are gathered from the members' own records, and the series may have further members that aren't given here. A pair of members is compared in the methods that have both. The methods disagree on it if two put it in opposite orders, each by more than any stated margin, and it's otherwise too close to tell if one is within that margin. Signs are counted likewise. A percentage is null where the mean size is within the margin. Agreement between methods doesn't show that they're right.", "quantities": [{"quantity": "the relaxation volume, in Å³", "methods_and_checks": ["Plane-wave PAW DFT, from supercells' stresses, with each method on its own lattice. On about 4×4×4 k-points the main method (PBEsol, or RPBE in Fe, Co and Ni) missed 63 measured volumes of solutes and vacancies in elemental metals by just over 25% of their mean size on average, with every clear sign right, which narrowly fails a mark that was set beforehand. It was worst in iron and for both vacancies that were checked, whose contractions came out about twice the measured ones. No compound was checked. The series' departures from straight lines depend on the k-mesh, and are unsure."], "members": [{"member": "C54 TiSi2", "PBEsol": 3.1, "r²SCAN": 3.9, "RPBE": 4.3}, {"member": "rock-salt TiC", "PBEsol": 3.3, "r²SCAN": 3.2, "RPBE": 3.7}, {"member": "rock-salt TiN", "PBEsol": 7.6, "r²SCAN": 7.8, "RPBE": 8.4}], "agreement": {"margin": 0.7, "all methods": {"on_each_member's_sign": {"agree": 3, "disagree": 0}, "on_each_pair's_order": {"agree": 2, "disagree": 0, "too_close_to_tell": 1}}, "r²SCAN against PBEsol": {"on_each_member's_sign": {"agree": 3, "disagree": 0}, "on_each_pair's_order": {"agree": 2, "disagree": 0, "too_close_to_tell": 1}, "mean_difference": 0.3, "mean_absolute_difference_as_percent_of_the_mean_size": 7.9, "mean_absolute_difference_in_changes_between_members_as_percent_of_their_mean_size": 20.0}, "RPBE against PBEsol": {"on_each_member's_sign": {"agree": 3, "disagree": 0}, "on_each_pair's_order": {"agree": 2, "disagree": 0, "too_close_to_tell": 1}, "mean_difference": 0.8, "mean_absolute_difference_as_percent_of_the_mean_size": 17.1, "mean_absolute_difference_in_changes_between_members_as_percent_of_their_mean_size": 17.8}}}]}